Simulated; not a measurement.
{"formula": "YB6", "space_group": "Pm-3m", "property": "core-level shift in X-ray photoemission", "of": {"line": "B 1s", "reference": "ZrB₂, in space group 191"}, "method": {"name": "r²SCAN without spin–orbit coupling, with a core electron lifted to the Fermi level on one atom in a supercell of 56 atoms, and the valence electrons relaxed (ΔSCF). Our own script subtracts the reference crystal's result", "program": "VASP 6.6.1", "known_error": "In our tests on 43 lines of metals it missed the measured shifts by 0.3 eV on average, and Pd's and Pt's in intermetallics were about 0.6 too high."}, "notes": ["A positive shift is a higher binding energy than the reference's. The initial-state part is from the level's depth in the ground state, and the screening part is positive where the hole is screened less well than in the reference. Satellites, vibrations and surfaces are left out.", "The level's depth is from the crystal's own cell, and the screening part from two runs of the supercell with the same settings, with the hole and without. There the hole's atom is a species of its own, and the others may have softer PAW files.", "The reference was calculated at its measured structure."], "values": {"binding_energy_from_the_fermi_level_eV": 187.93, "binding_energy_shift_eV": 0.03, "initial_state_part_eV": -0.14, "screening_part_eV": 0.17, "counted_from": "the Fermi level", "reference_counted_from": "the Fermi level"}, "structure": {"cell": {"a": 4.089}, "sites": [["Y", "1a", 0, 0, 0], ["B", "6f", 0.1989, 0.5, 0.5]], "relaxed_in": "r²SCAN", "starting_structure": "a calculated one from the Materials Project"}, "ground_state": {"method": "r²SCAN", "program": "our DFT code", "energy_above_hull_meV_per_atom": 13, "magnetic_order": "none"}, "run_times": {"this_property": ["VASP, r²SCAN ground state with its core levels, 2 runs: 20 s (7 atoms, 1,372 k-points) and 29 s (3 atoms, 8,379 k-points) on 16 vCPUs (AMD EPYC).", "VASP, r²SCAN ΔSCF core-level binding energy from a ground state and a core-hole run, 2 runs: 3.5 min (56 atoms, 54 k-points) and 12 min (81 atoms, 48 k-points) on 16 vCPUs (AMD EPYC).", "Together these used 4.5 vCPU-hours.", "Its runs, timed or not, include those on its reference."]}}